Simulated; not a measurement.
{"formula": "C24H22Cl2CoN6O2", "space_group": "P-1", "property": "orbital make-up of the electronic states", "method": {"name": "r²SCAN+rVV10, with Löwdin's projections of the states", "program": "our DFT code", "known_error": "In our tests on 61 crystals, our DFT code and VASP agreed within 0.05 eV on a centre and 1 point on a share nine times in ten, but another choice of orbitals often changes a share by 10 to 60% of itself, and typically moves a centre by 0.1 eV, or by 0.3 for an early metal's d and 0.7 for a metal's p."}, "notes": ["Our DFT code projects the states on free atoms' orbitals, made orthogonal by Löwdin's method, and our own script averages over energy, so counts and shares are approximate.", "A shell's centre is the mean energy of the middle 80% of its filled states, over all its element's atoms, and its marks are the means around their 10% and 90% points. Its count includes its share of the bonds, so a formally empty shell has one too.", "Energies are from the valence-band top, and states are counted down to −12 eV. A shell may have gaps between its marks, so its centre is a mean and needn't be a level. Weight in a distant band can pull a mark far out, and the centre too.", "The shares of the highest filled and the lowest empty state are means over any states that are degenerate with them. Those within 0.3 eV can differ, since a flatter band nearby can outweigh that state.", "The rest of the states lies in shells that aren't named, such as most elements' outer s, or in no orbital, as between the atoms. Most metals' empty p shells aren't projected on, so their neighbours' counts and shares take in part of that weight.", "The remaining notes are on the crystal's structure and ground state.", "Without a U, the gap in r²SCAN+rVV10 of a compound with moments on an open d shell can be several times too narrow.", "r²SCAN+rVV10 can choose the wrong magnetic order, or give one to a crystal that really has none."], "caution": "Some of these results are doubtful; see the notes after them.", "values": {"filled_shells": {"Co 3d": {"electrons_per_atom": 7.3, "centre_eV": -1.85, "lower_mark_eV": -4.2, "upper_mark_eV": 0.0}, "C 2p": {"electrons_per_atom": 2.7, "centre_eV": -5.82, "lower_mark_eV": -10.1, "upper_mark_eV": -2.2}, "O 2p": {"electrons_per_atom": 4.7, "centre_eV": -3.55, "lower_mark_eV": -7.0, "upper_mark_eV": -1.5}, "N 2p": {"electrons_per_atom": 3.6, "centre_eV": -5.41, "lower_mark_eV": -10.4, "upper_mark_eV": -1.8}, "H 1s": {"electrons_per_atom": 0.7, "centre_eV": -6.71, "lower_mark_eV": -10.6, "upper_mark_eV": -3.8}, "Cl 3p": {"electrons_per_atom": 5.7, "centre_eV": -2.14, "lower_mark_eV": -3.6, "upper_mark_eV": -1.3}}, "shares_within_0.3_eV_of_the_valence_band_top_percent": {"Co 3d": 86, "Cl 3p": 8, "C 2p": 4, "N 2p": 1, "the rest": 1}, "shares_within_0.3_eV_of_the_conduction_band_bottom_percent": {"Co 3d": 80, "C 2p": 12, "Cl 3p": 3, "N 2p": 2, "the rest": 2}, "shares_of_the_highest_filled_state_percent": {"Co 3d": 85, "Cl 3p": 12, "C 2p": 2, "the rest": 1}, "shares_of_the_lowest_empty_state_percent": {"Co 3d": 76, "C 2p": 15, "N 2p": 4, "Cl 3p": 2, "O 2p": 1, "the rest": 2}, "other_spins_edge_below_the_valence_band_top_eV": 0.32, "other_spins_edge_above_the_conduction_band_bottom_eV": 0.53, "top_and_bottom_have_opposite_spins": false}, "structure": {"cell": {"a": 7.754, "b": 8.623, "c": 8.824, "alpha": 85.66, "beta": 80.07, "gamma": 82.42}, "sites": [["Co", "1a", 0, 0, 0], ["C", "2i", 0.0994, 0.1198, 0.6542], ["C", "2i", 0.1308, 0.6747, 0.8582], ["C", "2i", 0.1983, 0.1873, 0.5261], ["C", "2i", 0.2036, 0.6919, 0.0963], ["C", "2i", 0.2007, 0.5181, 0.8539], ["C", "2i", 0.2732, 0.535, 0.1043], ["C", "2i", 0.2724, 0.446, 0.9789], ["C", "2i", 0.3369, 0.0746, 0.7805], ["C", "2i", 0.3474, 0.4807, 0.2478], ["C", "2i", 0.3751, 0.1992, 0.5265], ["C", "2i", 0.4449, 0.1385, 0.657], ["C", "2i", 0.4939, 0.2707, 0.3944], ["O", "2i", 0.3518, 0.5747, 0.345], ["N", "2i", 0.1318, 0.7616, 0.9779], ["N", "2i", 0.1643, 0.0667, 0.7825], ["N", "2i", 0.4127, 0.3283, 0.2624], ["H", "2i", 0.0373, 0.8946, 0.3455], ["H", "2i", 0.0708, 0.7347, 0.7643], ["H", "2i", 0.1375, 0.2273, 0.4263], ["H", "2i", 0.1999, 0.4538, 0.7531], ["H", "2i", 0.2091, 0.7638, 0.1897], ["H", "2i", 0.326, 0.3234, 0.9768], ["H", "2i", 0.3887, 0.0284, 0.8834], ["H", "2i", 0.3803, 0.2491, 0.1957], ["H", "2i", 0.3941, 0.8168, 0.6425], ["H", "2i", 0.4175, 0.859, 0.3361], ["H", "2i", 0.4539, 0.6323, 0.5633], ["Cl", "2i", 0.2183, 0.0618, 0.1462]], "relaxed_in": "r²SCAN+rVV10", "starting_structure": "a measured one from the Crystallography Open Database"}, "ground_state": {"method": "r²SCAN+rVV10", "program": "our DFT code", "energy_above_hull_meV_per_atom": 202, "magnetic_order": "ferromagnetic", "kind_of_order_is_decided_in_this_method": false}, "notes_on_the_results": {"notes": ["What a shell has below the lowest energy that is counted, as in the 2s bands of N, O and F, is left out, so its count can be short. That limit may run through a band here, so the marks and centres of C 2p, N 2p and H 1s may depend on it.", "The remaining notes are on the crystal's structure and ground state.", "Its volume ends 6% smaller than in the measured structure from which it began. The calculation leaves out thermal and zero-point expansion.", "The magnetic order is undecided, since the lowest states are too close to rank with confidence. The spins lie 7.8 Å or more apart and hardly couple, so they would be paramagnetic at all but the lowest temperatures."]}, "run_times": {"this_property": ["Our DFT code, r²SCAN+rVV10 single point with density of states (57 atoms, 36 k-points, 392-point k-mesh for the density of states, spin-polarised): 22 min on 16 vCPUs (AMD EPYC)."]}}